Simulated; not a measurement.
{"formula": "Cu2HgSiTe4", "space_group": "I-42m", "property": "point defect", "of": {"defect": "Cu vacancy"}, "method": {"name": "HSE06 supercell at one k-point, with the atoms relaxed from where r²SCAN+rVV10 left them after a search in PBEsol, and corrected for its size, with r²SCAN+rVV10's changes of energy in a larger supercell of 128 atoms", "program": "VASP 6.6.1, with our DFT code for the band gap and the permittivities, and pydefect 0.10.1 for the correction", "known_error": "This sort of defect wasn't checked systematically, but donors' levels deeper than 0.1 eV were 0.3 eV from measured ones on average, and anion vacancies' 0.5 eV; those tests had no larger supercell and no relaxation in the hybrid."}, "notes": ["A shallow level's depth isn't the hybrid's own, since the model takes its mass and permittivity from the study in r²SCAN.", "The remaining notes are on the crystal's structure and ground state.", "The ground state's two gaps alone don't show whether spin–orbit coupling has inverted the bands.", "r²SCAN+rVV10 puts Cu's and Ag's filled d levels too high, so such a compound's gap is typically 0.6 to 1.1 eV too narrow, and can close.", "With spin–orbit coupling a gap in r²SCAN+rVV10 is usually too narrow, unless the bands are inverted, so it needn't be nearer the real one than the gap without."], "caution": "Some of these results are doubtful; see the notes after them.", "values": {"host_band_gap_eV": 0.84, "stable_charges": [0, -1], "transition_levels": [{"charges": "0/-1", "above_valence_band_eV": 0.02, "below_conduction_band_eV": 0.82, "kind": "shallow acceptor"}]}, "structure": {"cell": {"a": 6.116, "c": 11.78}, "sites": [["Cu", "4d", 0, 0.5, 0.25], ["Hg", "2a", 0, 0, 0], ["Si", "2b", 0, 0, 0.5], ["Te", "8i", 0.2295, 0.2295, 0.3646]], "relaxed_in": "r²SCAN+rVV10", "starting_structure": "a calculated one from the Materials Project"}, "ground_state": {"method": "r²SCAN+rVV10", "program": "our DFT code", "energy_above_hull_meV_per_atom": 0, "magnetic_order": "none"}, "notes_on_the_results": {"notes": ["Charges from +1 to −1 were calculated, in a supercell of 48 atoms whose images lie 11.3 Å apart. There, at one mean-value k-point, away from Γ, VASP relaxed six defect structures with PBEsol, and then, with r²SCAN+rVV10, the best at each charge that the defect held. A relaxation stops, often at its first step in the second functional, once it is predicted to gain under 4 meV more in the first or 8 meV in the second, and that gain is counted. One that runs out of steps may have up to 50 meV left. The size correction (after Kumagai and Oba) uses a static permittivity of 13.5 to 16.0 by axis, from our DFT code's perturbation theory with r²SCAN. That functional gives this crystal a direct gap of only 0.36 eV, so the permittivity is a rough one, from a coarse k-mesh that avoids the points of high symmetry.", "VASP then relaxed the perfect cell and two of the defect's structures in HSE06, on the same lattice but without dispersion forces. The perfect cell's atoms moved by up to 0.03 Å, which gained 0.10 eV, and the defect's structures were given the same moves beforehand. The valence-band top is the perfect cell's highest level, moved by r²SCAN's step from its k-point to the true top. The gap of 0.84 eV is HSE06's by our DFT code on r²SCAN's structure, less the 0.01 eV by which relaxing narrowed it at the cell's k-point. These values leave out spin–orbit coupling, which narrows the ground state's gap by 0.16 eV.", "With r²SCAN+rVV10, VASP also relaxed the states that are stable or nearly so in a larger supercell, of 128 atoms whose images lie 17.0 Å apart, and corrected them likewise. That changed their energies by 0.00 eV at −1. HSE06 wasn't run in that cell, and its energies at those charges are given the same changes.", "As the Fermi level rises through the gap, the defect's charge goes from 0 to −1. (0/−1) is shallow: no deeper state of its hole was found, and a hydrogen-like model with a calculated band mass of 0.4 free-electron masses binds it by roughly 0.024 eV. No positive state was found to be stable in the gap.", "Counting from the valence-band top, the study from r²SCAN+rVV10's energies, in HSE06's gap of 0.85 eV on r²SCAN's structure, has (0/−1) shallow, about 0.024 eV from the valence-band top by a hydrogen-like model.", "At a charge of −1, its 4 nearest Te (at first 2.57 Å away) move about 0.15 Å inwards.", "In HSE06 some of the charge is in a band at a charge of 0, so that state is left out.", "The defect's own relaxation in HSE06 gained 0.01 eV at −1.", "These further numbers aren't settled. A state at a charge of 0 isn't counted, since some of the charge is in a band. If it is counted, then by HSE06's own states, at 0 and −1, (0/−1) lies 0.04 eV above the valence-band top. The energy of so spread a hole depends on the cell. At its one k-point, the perfect crystal's highest filled level lies 0.16 eV below the valence-band top, and the hole gains up to 0.10 eV by exchange with itself."]}, "run_times": {"this_property": ["Our DFT code, r²SCAN single point, 2 runs (8 atoms): 7 s (75 k-points) and 16 s (200 k-points) on 4 vCPUs (AMD EPYC).", "Our DFT code, r²SCAN single point with band energies, 4 runs (8 atoms, 5×5×5 k-mesh): from 11 s (bands at 3 k-points) to 19 s (bands at 70 k-points) on 4 vCPUs (AMD EPYC), summing to 55 s.", "Our DFT code, HSE06 single point with band energies (8 atoms, 75 k-points, bands at 2 k-points): 59 s on 16 vCPUs (AMD EPYC).", "Our DFT code, HSE06 single point (8 atoms, 75 k-points): 40 s on 16 vCPUs (AMD EPYC).", "Our DFT code, r²SCAN DFPT permittivity and Born charges with their ground state (8 atoms, 75 k-points): 3.9 min on 16 vCPUs (AMD EPYC).", "Our DFT code, r²SCAN DFPT Γ-point phonons with their ground state (8 atoms, 75 k-points): 12 min on 16 vCPUs (AMD EPYC).", "pydefect, finite-size charge corrections, 7 runs: 3 to 4 s each on 4 vCPUs (AMD EPYC), summing to 24 s.", "Its runs, timed or not, include those on the perfect crystal, and the semilocal search for the defect's structures."]}}